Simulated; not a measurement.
{"material": "amorphous Ge₁₅Se₈₅", "family": "selector and phase-change alloys", "design": {"base": "Se", "second": "Ge", "second_percent": 15, "third": null, "third_percent": 0, "fourth": null, "fourth_percent": 0}, "nominal_atomic_percent": {"Ge": 15.0, "Se": 85.0}, "method": "One cell of this glass, which learned potentials quenched from the melt and DFT then relaxed. One cell's values scatter about the glass's. The melts were cooled under a load, which was chosen to bring six trial glasses near their measured densities. So fast a quench leaves more disorder than a real glass has, and the composition may really crystallise or unmix. VASP then calculated the cells in r²SCAN+rVV10 at one k-point, without spin. A cell counts as relaxed if no force is over 0.15 eV/Å. A learned potential proposes how the ions follow a strain or a field, and directions in which it slides are pinned. That can leave one cell's modulus a fifth too high. The moduli are Voigt's averages, an upper bound. Neighbours are counted within 0.4 Å of the sum of their covalent radii but not across four-membered rings, and their means are over the atoms. The mean bond length averages each kind of bond's median. The formation energy is from the elements' crystals and molecules, whose runs had their own cutoff and k-meshes, with no correction. The electrons' responses are plain r²SCAN's. The spectrum is of independent electrons on a finer mesh, with the empty bands raised by HSE06's shift. Tauc's line is fitted where α is 100,000 to 400,000 per cm. The index is at 1550 nm, from that spectrum alone. The index leaves out the defects' absorption, below the Tauc gap or under 0.25 eV in r²SCAN. A nearly gapless cell's index can be a fifth from the others'.", "check_against_measurements": {"summary": "Against measurements on chalcogenide films and glasses, this method's mean error, and its root-mean-square error in a change, were: density 3% low and 4% (32 cases, and 1 with no value); Young's modulus 14% low and 20% (32 cases); index 7% high and 11% (18 cases); dielectric constant κ 4% high and 24% (8 cases, and 2 with no value); Tauc gap 22% low and 29% (27 cases). Over amorphous materials of all sorts, they were 1% high and 2% for 50 bond lengths, and 1% high and 13% for 53 coordination numbers. Between like materials the Tauc gap did no better than predicting no change. There were too few cases to judge dielectric constant κ. No formation energy or thermal conductivity was compared.", "properties": {"density": {"bar": "met", "least_change_taken_as_resolved": "10%"}, "Young's modulus": {"bar": "missed, with an error in a change of 20%, against a bar of 13% and 44% for predicting no change", "least_change_taken_as_resolved": "22%"}, "refractive index": {"bar": "missed, with an error in a change of 11%, against a bar of 3.5% and 22% for predicting no change", "least_change_taken_as_resolved": "13%"}, "mean bond length": {"bar": "missed, with an error in a change of 2.7% among films, against a bar of 2% and 22% for predicting no change", "least_change_taken_as_resolved": "4%"}, "mean coordination number": {"bar": "missed, with an error in a change of 13% (15% among films), against a bar of 10% and 69% for predicting no change", "least_change_taken_as_resolved": "17%"}}, "failed": {"Tauc gap, between like materials": "an error in a change of 29%, against a bar of 9% and 24% for predicting no change"}}, "atoms_in_the_cell": {"Ge": 15, "Se": 85}, "density_g_per_cm3": 4.264, "youngs_modulus_gpa": 13.852, "mean_coordination": 2.3, "mean_bond_length_angstrom": 2.373, "formation_energy_ev_per_atom": -0.043, "bulk_modulus_gpa": 10.209, "shear_modulus_gpa": 5.437, "failures": [], "structure_from_the_learned_potential": {"cubic_cell_side_angstrom": 14.569, "positions_angstrom": {"Ge": [[13.823, 11.351, 8.824], [4.118, 6.35, 13.797], [8.377, 7.655, 3.787], [2.682, 6.412, 1.94], [1.156, 9.153, 9.648], [1.256, 11.685, 0.519], [13.086, 12.474, 2.617], [5.783, 8.852, 5.872], [7.637, 1.566, 2.126], [8.686, 8.055, 0.373], [10.539, 14.172, 2.751], [7.644, 13.48, 11.639], [13.978, 5.096, 11.61], [3.054, 1.74, 3.58], [11.409, 7.616, 11.83]], "Se": [[10.983, 10.505, 6.861], [14.251, 9.884, 0.82], [4.78, 12.262, 14.54], [7.74, 3.458, 3.561], [10.277, 0.439, 7.404], [9.659, 1.795, 5.556], [8.905, 6.281, 1.941], [11.659, 4.418, 4.136], [9.051, 4.734, 9.508], [10.889, 8.939, 0.358], [5.501, 10.802, 4.518], [9.684, 14.208, 10.714], [7.041, 9.575, 1.164], [1.138, 4.067, 12.937], [11.081, 7.979, 9.507], [7.663, 9.011, 7.367], [4.981, 6.155, 1.452], [7.847, 12.115, 7.557], [5.868, 5.699, 7.789], [5.14, 8.114, 12.519], [0.663, 13.012, 7.873], [8.22, 14.091, 3.284], [10.896, 9.743, 12.74], [11.041, 1.778, 1.944], [3.392, 3.172, 8.784], [9.258, 1.883, 0.413], [12.482, 2.634, 13.562], [13.734, 10.242, 3.086], [3.235, 13.844, 13.775], [1.474, 0.684, 5.034], [6.768, 8.437, 9.51], [3.69, 8.352, 6.934], [3.573, 11.762, 5.515], [10.632, 13.556, 12.87], [8.34, 9.956, 3.098], [1.89, 6.92, 10.002], [0.088, 9.507, 7.549], [3.299, 10.177, 9.889], [8.583, 12.58, 13.62], [4.406, 14.557, 2.746], [4.194, 3.576, 4.638], [2.042, 8.071, 3.541], [2.788, 6.813, 5.443], [5.482, 1.372, 1.133], [6.309, 11.947, 10.431], [6.232, 2.586, 5.175], [9.999, 5.852, 12.664], [8.085, 7.213, 12.829], [0.42, 13.55, 1.736], [8.126, 14.516, 8.122], [1.035, 1.988, 11.886], [1.898, 2.731, 1.721], [11.089, 5.734, 8.858], [6.011, 0.619, 11.797], [11.13, 12.433, 1.25], [3.374, 10.88, 1.318], [4.253, 4.11, 12.953], [0.489, 0.375, 9.2], [1.911, 7.043, 14.342], [3.472, 9.808, 12.208], [12.102, 3.622, 11.464], [13.462, 1.84, 8.27], [5.197, 1.683, 8.231], [0.048, 3.339, 6.873], [6.51, 3.676, 13.675], [7.765, 4.31, 7.582], [1.589, 12.41, 12.817], [11.034, 3.582, 6.265], [6.233, 6.962, 4.499], [7.36, 2.562, 11.822], [4.794, 4.801, 9.687], [7.723, 10.046, 10.87], [14.215, 10.413, 11.003], [14.344, 2.29, 4.812], [12.19, 13.733, 4.411], [4.422, 14.106, 8.516], [4.293, 13.872, 6.089], [9.93, 7.381, 5.591], [1.349, 4.677, 2.896], [11.477, 11.696, 8.848], [13.881, 0.833, 13.111], [9.407, 11.905, 5.84], [11.937, 6.692, 4.601], [0.105, 5.554, 9.378], [13.562, 7.149, 12.699]]}}, "structure_relaxed_by_dft": {"cubic_cell_side_angstrom": 14.483, "positions_angstrom": {"Ge": [[13.621, 11.32, 8.806], [4.066, 6.282, 13.665], [8.331, 7.517, 3.765], [2.698, 6.401, 1.932], [1.141, 9.161, 9.587], [1.29, 11.577, 0.552], [13.057, 12.335, 2.696], [5.765, 8.8, 5.785], [7.601, 1.521, 2.082], [8.638, 7.943, 0.341], [10.462, 14.009, 2.714], [7.839, 13.539, 11.706], [13.916, 5.01, 11.464], [3.037, 1.702, 3.575], [11.339, 7.525, 11.678]], "Se": [[10.872, 10.507, 6.838], [14.211, 9.759, 0.898], [4.811, 12.176, 14.351], [7.708, 3.357, 3.588], [10.247, 0.509, 7.562], [9.604, 1.643, 5.542], [8.866, 6.158, 1.909], [11.592, 4.36, 3.928], [8.984, 4.681, 9.361], [10.864, 8.763, 0.344], [5.513, 10.745, 4.408], [9.913, 14.252, 10.858], [7.04, 9.509, 1.151], [1.057, 3.982, 12.917], [11.006, 7.912, 9.35], [7.645, 8.981, 7.28], [4.999, 6.159, 1.383], [7.743, 12.2, 7.471], [5.741, 5.661, 7.742], [5.091, 7.972, 12.29], [0.458, 13.031, 7.797], [8.126, 13.925, 3.191], [10.873, 9.637, 12.662], [11.006, 1.691, 1.918], [3.212, 3.173, 8.726], [9.222, 1.906, 0.382], [12.22, 2.741, 13.425], [13.764, 10.118, 3.184], [3.299, 13.801, 13.632], [1.479, 0.647, 5.045], [6.675, 8.52, 9.428], [3.677, 8.374, 6.882], [3.536, 11.711, 5.295], [10.85, 13.412, 12.972], [8.341, 9.827, 3.091], [1.942, 6.942, 9.939], [0.025, 9.508, 7.506], [3.296, 10.209, 9.817], [8.726, 12.508, 13.645], [4.365, 14.439, 2.685], [4.193, 3.511, 4.656], [2.002, 8.044, 3.544], [2.731, 6.793, 5.449], [5.436, 1.393, 1.107], [6.39, 12.052, 10.555], [6.199, 2.446, 5.189], [9.934, 5.736, 12.485], [8.023, 7.107, 12.7], [0.476, 13.423, 1.797], [8.105, 0.058, 8.259], [0.944, 1.841, 12.001], [1.875, 2.704, 1.734], [11.034, 5.663, 8.695], [6.166, 0.744, 11.759], [11.092, 12.168, 1.35], [3.443, 10.921, 1.375], [4.227, 4.001, 12.917], [0.23, 0.479, 9.133], [1.886, 7.009, 14.247], [3.517, 9.782, 12.106], [12.013, 3.582, 11.245], [13.223, 2.005, 8.122], [5.047, 1.637, 8.297], [14.471, 3.385, 6.686], [6.481, 3.716, 13.717], [7.625, 4.265, 7.49], [1.609, 12.358, 12.766], [10.686, 3.675, 6.04], [6.166, 6.844, 4.487], [7.445, 2.73, 11.831], [4.693, 4.706, 9.651], [7.686, 10.04, 10.852], [14.114, 10.384, 10.974], [14.239, 2.237, 4.679], [12.112, 13.679, 4.417], [4.277, 13.962, 8.369], [4.354, 13.78, 5.935], [9.899, 7.259, 5.554], [1.372, 4.673, 2.909], [11.257, 11.546, 8.903], [13.525, 0.839, 13.159], [9.342, 12.03, 5.821], [11.927, 6.589, 4.554], [0.233, 5.504, 9.265], [13.485, 7.049, 12.568]]}}, "run_times": ["melt and quench on a learned NEP in LAMMPS, and an anneal on PET-MAD-S 1.6, 6 runs (100 atoms): 834 to 2,710 s each on 4 vCPUs (AMD EPYC, Intel Xeon).", "r²SCAN+rVV10 relaxation in VASP, 6 runs (100 atoms): 252 to 1,054 s each on 16 vCPUs (AMD EPYC, Intel Xeon).", "r²SCAN response to a field in VASP, 4 runs (100 atoms): 1,170 to 2,705 s each on 16 vCPUs (AMD EPYC, Intel Xeon).", "r²SCAN+rVV10 force constants in VASP, 4 runs (100 atoms): 428 to 719 s each on 16 vCPUs (AMD EPYC, Intel Xeon).", "r²SCAN+rVV10 elastic constants in VASP, 6 runs (100 atoms): 674 to 1,394 s each on 16 vCPUs (AMD EPYC, Intel Xeon).", "HSE06 levels in VASP, 4 runs (100 atoms): 200 to 323 s each on 16 vCPUs (AMD EPYC).", "r²SCAN optical spectrum in VASP, 4 runs (100 atoms): 406 to 716 s each on 16 vCPUs (AMD EPYC, Intel Xeon)."]}